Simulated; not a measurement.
{"material": "amorphous Sr₀.₆Ta₀.₄O₁.₆ on 4H-SiC", "family": "amorphous insulators on GaN and silicon carbide", "design": {"channel": "4H-SiC", "host": "Sr", "guest": "Ta", "share": 0.4, "nitrogen": 0}, "what": "one periodic stack of amorphous Sr₀.₆Ta₀.₄O₁.₆ and 4H-SiC(0001), with two interfaces", "formula": "Sr21Ta14C120H24O68Si120", "method": "Quenched from the melt with the learned potential PET-MAD, and partly relaxed in r²SCAN with the channel's inner planes held. The barriers use this stack's line-up, HSE06 edges for the channel, and dielectric-dependent PBE0 edges for the vibrating glass. The channel is two mirrored halves, whose backs are capped with hydrogen and face each other across a gap.", "check_against_measurements": {"summary": "Barriers for holes were compared with 18 photoemission values from three groups, mostly of simple oxides on GaN. A change of insulator within one group's values was 0.63 eV off, against 1.03 eV for predicting no change, but among the metal oxides alone it was hardly better than predicting no change. Barriers for electrons failed the same check (1.6 eV off, no better than no change), and oxynitrides, the interface's own dipole and the other properties are unchecked.", "properties": {"barrier for holes": {"bar": "missed, with an error in a change of 0.63 eV, where 0.5 was allowed and predicting no change gives 1.03", "least_change_taken_as_resolved": "0.65 eV"}}, "failed": {"barrier for electrons": "an error in a change of 1.63 eV, against a bar of 0.50 and 1.60 for predicting no change"}}, "known_limit": "Against 12 measured cases on GaN and SiC, ten of this method's conduction edges were within about 0.8 eV, as often high as low. MgO's was about 3 eV too low, and that of an oxide of Al and Ti 1.5 eV too high. So a change in the barrier for electrons between insulators was no better than predicting none.", "caveats": ["By our own rule, a cell is partly crystallised if its cations' strongest Bragg peak is over half a perfect crystal's. Glassy ones have 0.15 to 0.4 of it, and some lie between.", "The hybrid's gaps of these glasses can miss those of real films by about 2 eV either way. Silica's is 9.9 eV against a measured 8.9 (Afanas'ev and Stesmans, 2000), and MgO's barriers on GaN are 2.3 eV for holes and 0.1 for electrons, against a measured 1.2 and 2.8 (Supardan and colleagues, 2019)."], "quench_ps": 13.8, "partly_crystallised": false, "strongest_bragg_peak_of_the_cations": 0.408, "barriers_ev": {"electrons": 0.363, "holes": 2.656}, "r2scan_gap_at_one_k_point_ev": 2.198, "largest_force_left_ev_angstrom": 0.05, "structure_from_learned_potential": {"lattice_angstrom": [[9.228, 5.328, 0.0], [-9.228, 5.328, 0.0], [0.0, 0.0, 48.767]], "sites_fractional": [["Si", 0.9942, 0.4955, 0.5632], ["Si", 0.1605, 0.8308, 0.5606], ["Si", 0.9952, 0.9947, 0.563], ["Si", 0.1658, 0.3356, 0.5634], ["Si", 0.3357, 0.6712, 0.5644], ["Si", 0.3329, 0.1688, 0.5612], ["Si", 0.4968, 0.5018, 0.5633], ["Si", 0.6637, 0.8308, 0.5605], ["Si", 0.4931, 0.0018, 0.5618], ["Si", 0.6664, 0.3362, 0.5621], ["Si", 0.8317, 0.6661, 0.5616], ["Si", 0.8298, 0.1632, 0.561], ["C", 0.1633, 0.6638, 0.5506], ["C", 0.3281, 0.999, 0.5483], ["C", 0.163, 0.1651, 0.5502], ["C", 0.3313, 0.5025, 0.5497], ["C", 0.4995, 0.837, 0.5495], ["C", 0.4996, 0.3347, 0.5493], ["C", 0.6653, 0.6661, 0.5487], ["C", 0.8315, 0.9984, 0.5491], ["C", 0.6636, 0.1667, 0.5494], ["C", 0.8324, 0.5005, 0.5491], ["C", 0.9966, 0.832, 0.5484], ["C", 0.9964, 0.3314, 0.5494], ["Si", 0.1659, 0.6654, 0.511], ["Si", 0.3324, 0.9998, 0.51], ["Si", 0.1659, 0.1665, 0.5109], ["Si", 0.3329, 0.5006, 0.5111], ["Si", 0.4996, 0.8336, 0.5105], ["Si", 0.4999, 0.3339, 0.5106], ["Si", 0.6661, 0.6662, 0.5102], ["Si", 0.8333, 0.9999, 0.5102], ["Si", 0.666, 0.1666, 0.5104], ["Si", 0.8333, 0.5002, 0.5104], ["Si", 0.9994, 0.8333, 0.51], ["Si", 0.9997, 0.3334, 0.5106], ["C", 0.1667, 0.5, 0.4975], ["C", 0.3333, 0.8333, 0.4975], ["C", 0.1667, 1.0, 0.4975], ["C", 0.3333, 0.3333, 0.4975], ["C", 0.5, 0.6667, 0.4975], ["C", 0.5, 0.1667, 0.4975], ["C", 0.6667, 0.5, 0.4975], ["C", 0.8333, 0.8333, 0.4975], ["C", 0.6667, 1.0, 0.4975], ["C", 0.8333, 0.3333, 0.4975], ["C", 0.0, 0.6667, 0.4975], ["C", 0.0, 0.1667, 0.4975], ["Si", 0.1667, 0.5, 0.4587], ["Si", 0.3333, 0.8333, 0.4587], ["Si", 0.1667, 1.0, 0.4587], ["Si", 0.3333, 0.3333, 0.4587], ["Si", 0.5, 0.6667, 0.4587], ["Si", 0.5, 0.1667, 0.4587], ["Si", 0.6667, 0.5, 0.4587], ["Si", 0.8333, 0.8333, 0.4587], ["Si", 0.6667, 1.0, 0.4587], ["Si", 0.8333, 0.3333, 0.4587], ["Si", 0.0, 0.6667, 0.4587], ["Si", 0.0, 0.1667, 0.4587], ["C", 0.1667, 0.6667, 0.4458], ["C", 0.3333, 0.0, 0.4458], ["C", 0.1667, 0.1667, 0.4458], ["C", 0.3333, 0.5, 0.4458], ["C", 0.5, 0.8333, 0.4458], ["C", 0.5, 0.3333, 0.4458], ["C", 0.6667, 0.6667, 0.4458], ["C", 0.8333, 0.0, 0.4458], ["C", 0.6667, 0.1667, 0.4458], ["C", 0.8333, 0.5, 0.4458], ["C", 0.0, 0.8333, 0.4458], ["C", 0.0, 0.3333, 0.4458], ["Si", 0.1667, 0.6667, 0.407], ["Si", 0.3333, 0.0, 0.407], ["Si", 0.1667, 0.1667, 0.407], ["Si", 0.3333, 0.5, 0.407], ["Si", 0.5, 0.8333, 0.407], ["Si", 0.5, 0.3333, 0.407], ["Si", 0.6667, 0.6667, 0.407], ["Si", 0.8333, 0.0, 0.407], ["Si", 0.6667, 0.1667, 0.407], ["Si", 0.8333, 0.5, 0.407], ["Si", 0.0, 0.8333, 0.407], ["Si", 0.0, 0.3333, 0.407], ["C", 1.0, 0.5, 0.3943], ["C", 0.1667, 0.8333, 0.3943], ["C", 0.0, 0.0, 0.3943], ["C", 0.1667, 0.3333, 0.3943], ["C", 0.3333, 0.6667, 0.3943], ["C", 0.3333, 0.1667, 0.3943], ["C", 0.5, 0.5, 0.3943], ["C", 0.6667, 0.8333, 0.3943], ["C", 0.5, 1.0, 0.3943], ["C", 0.6667, 0.3333, 0.3943], ["C", 0.8333, 0.6667, 0.3943], ["C", 0.8333, 0.1667, 0.3943], ["Si", 1.0, 0.5, 0.3554], ["Si", 0.1667, 0.8333, 0.3554], ["Si", 0.0, 0.0, 0.3554], ["Si", 0.1667, 0.3333, 0.3554], ["Si", 0.3333, 0.6667, 0.3554], ["Si", 0.3333, 0.1667, 0.3554], ["Si", 0.5, 0.5, 0.3554], ["Si", 0.6667, 0.8333, 0.3554], ["Si", 0.5, 1.0, 0.3554], ["Si", 0.6667, 0.3333, 0.3554], ["Si", 0.8333, 0.6667, 0.3554], ["Si", 0.8333, 0.1667, 0.3554], ["C", 0.1667, 0.6667, 0.3425], ["C", 0.3333, 0.0, 0.3425], ["C", 0.1667, 0.1667, 0.3425], ["C", 0.3333, 0.5, 0.3425], ["C", 0.5, 0.8333, 0.3425], ["C", 0.5, 0.3333, 0.3425], ["C", 0.6667, 0.6667, 0.3425], ["C", 0.8333, 0.0, 0.3425], ["C", 0.6667, 0.1667, 0.3425], ["C", 0.8333, 0.5, 0.3425], ["C", 0.0, 0.8333, 0.3425], ["C", 0.0, 0.3333, 0.3425], ["H", 0.1667, 0.6667, 0.3205], ["H", 0.3333, 0.0, 0.3205], ["H", 0.1667, 0.1667, 0.3205], ["H", 0.3333, 0.5, 0.3205], ["H", 0.5, 0.8333, 0.3205], ["H", 0.5, 0.3333, 0.3205], ["H", 0.6667, 0.6667, 0.3205], ["H", 0.8333, 0.0, 0.3205], ["H", 0.6667, 0.1667, 0.3205], ["H", 0.8333, 0.5, 0.3205], ["H", 0.0, 0.8333, 0.3205], ["H", 0.0, 0.3333, 0.3205], ["Si", 0.0005, 0.5023, 0.9989], ["Si", 0.1707, 0.8345, 0.0], ["Si", 0.0036, 0.0038, 0.9989], ["Si", 0.1693, 0.3346, 0.9995], ["Si", 0.334, 0.6697, 0.0003], ["Si", 0.3372, 0.17, 0.0004], ["Si", 0.4997, 0.4989, 0.9997], ["Si", 0.6698, 0.8362, 0.0001], ["Si", 0.5046, 0.0041, 0.0013], ["Si", 0.6697, 0.3368, 0.0015], ["Si", 0.8393, 0.673, 0.9977], ["Si", 0.8352, 0.166, 0.9996], ["C", 0.1682, 0.6681, 0.0132], ["C", 0.3368, 0.0028, 0.0129], ["C", 0.1711, 0.1702, 0.0128], ["C", 0.3346, 0.5026, 0.0124], ["C", 0.5023, 0.8358, 0.0129], ["C", 0.5019, 0.3352, 0.0137], ["C", 0.6679, 0.6677, 0.0116], ["C", 0.8351, 0.001, 0.013], ["C", 0.6705, 0.1691, 0.0133], ["C", 0.835, 0.5041, 0.0125], ["C", 0.0047, 0.8365, 0.0123], ["C", 0.0014, 0.3333, 0.0119], ["Si", 0.1665, 0.6667, 0.0516], ["Si", 0.3335, 0.0004, 0.0517], ["Si", 0.1673, 0.1672, 0.0514], ["Si", 0.3333, 0.5004, 0.0514], ["Si", 0.5004, 0.8337, 0.0517], ["Si", 0.5002, 0.3339, 0.0519], ["Si", 0.6672, 0.6668, 0.051], ["Si", 0.8338, 0.0001, 0.0515], ["Si", 0.6676, 0.167, 0.0519], ["Si", 0.8339, 0.5014, 0.0512], ["Si", 0.0006, 0.8335, 0.051], ["Si", 0.0002, 0.3331, 0.051], ["C", 0.1667, 0.5, 0.0644], ["C", 0.3333, 0.8333, 0.0644], ["C", 0.1667, 1.0, 0.0644], ["C", 0.3333, 0.3333, 0.0644], ["C", 0.5, 0.6667, 0.0644], ["C", 0.5, 0.1667, 0.0644], ["C", 0.6667, 0.5, 0.0644], ["C", 0.8333, 0.8333, 0.0644], ["C", 0.6667, 1.0, 0.0644], ["C", 0.8333, 0.3333, 0.0644], ["C", 0.0, 0.6667, 0.0644], ["C", 0.0, 0.1667, 0.0644], ["Si", 0.1667, 0.5, 0.1033], ["Si", 0.3333, 0.8333, 0.1033], ["Si", 0.1667, 1.0, 0.1033], ["Si", 0.3333, 0.3333, 0.1033], ["Si", 0.5, 0.6667, 0.1033], ["Si", 0.5, 0.1667, 0.1033], ["Si", 0.6667, 0.5, 0.1033], ["Si", 0.8333, 0.8333, 0.1033], ["Si", 0.6667, 1.0, 0.1033], ["Si", 0.8333, 0.3333, 0.1033], ["Si", 0.0, 0.6667, 0.1033], ["Si", 0.0, 0.1667, 0.1033], ["C", 0.1667, 0.6667, 0.1162], ["C", 0.3333, 0.0, 0.1162], ["C", 0.1667, 0.1667, 0.1162], ["C", 0.3333, 0.5, 0.1162], ["C", 0.5, 0.8333, 0.1162], ["C", 0.5, 0.3333, 0.1162], ["C", 0.6667, 0.6667, 0.1162], ["C", 0.8333, 0.0, 0.1162], ["C", 0.6667, 0.1667, 0.1162], ["C", 0.8333, 0.5, 0.1162], ["C", 0.0, 0.8333, 0.1162], ["C", 0.0, 0.3333, 0.1162], ["Si", 0.1667, 0.6667, 0.1549], ["Si", 0.3333, 0.0, 0.1549], ["Si", 0.1667, 0.1667, 0.1549], ["Si", 0.3333, 0.5, 0.1549], ["Si", 0.5, 0.8333, 0.1549], ["Si", 0.5, 0.3333, 0.1549], ["Si", 0.6667, 0.6667, 0.1549], ["Si", 0.8333, 0.0, 0.1549], ["Si", 0.6667, 0.1667, 0.1549], ["Si", 0.8333, 0.5, 0.1549], ["Si", 0.0, 0.8333, 0.1549], ["Si", 0.0, 0.3333, 0.1549], ["C", 1.0, 0.5, 0.1677], ["C", 0.1667, 0.8333, 0.1677], ["C", 0.0, 0.0, 0.1677], ["C", 0.1667, 0.3333, 0.1677], ["C", 0.3333, 0.6667, 0.1677], ["C", 0.3333, 0.1667, 0.1677], ["C", 0.5, 0.5, 0.1677], ["C", 0.6667, 0.8333, 0.1677], ["C", 0.5, 1.0, 0.1677], ["C", 0.6667, 0.3333, 0.1677], ["C", 0.8333, 0.6667, 0.1677], ["C", 0.8333, 0.1667, 0.1677], ["Si", 1.0, 0.5, 0.2065], ["Si", 0.1667, 0.8333, 0.2065], ["Si", 0.0, 0.0, 0.2065], ["Si", 0.1667, 0.3333, 0.2065], ["Si", 0.3333, 0.6667, 0.2065], ["Si", 0.3333, 0.1667, 0.2065], ["Si", 0.5, 0.5, 0.2065], ["Si", 0.6667, 0.8333, 0.2065], ["Si", 0.5, 1.0, 0.2065], ["Si", 0.6667, 0.3333, 0.2065], ["Si", 0.8333, 0.6667, 0.2065], ["Si", 0.8333, 0.1667, 0.2065], ["C", 0.1667, 0.6667, 0.2195], ["C", 0.3333, 0.0, 0.2195], ["C", 0.1667, 0.1667, 0.2195], ["C", 0.3333, 0.5, 0.2195], ["C", 0.5, 0.8333, 0.2195], ["C", 0.5, 0.3333, 0.2195], ["C", 0.6667, 0.6667, 0.2195], ["C", 0.8333, 0.0, 0.2195], ["C", 0.6667, 0.1667, 0.2195], ["C", 0.8333, 0.5, 0.2195], ["C", 0.0, 0.8333, 0.2195], ["C", 0.0, 0.3333, 0.2195], ["H", 0.1667, 0.6667, 0.2414], ["H", 0.3333, 0.0, 0.2414], ["H", 0.1667, 0.1667, 0.2414], ["H", 0.3333, 0.5, 0.2414], ["H", 0.5, 0.8333, 0.2414], ["H", 0.5, 0.3333, 0.2414], ["H", 0.6667, 0.6667, 0.2414], ["H", 0.8333, 0.0, 0.2414], ["H", 0.6667, 0.1667, 0.2414], ["H", 0.8333, 0.5, 0.2414], ["H", 0.0, 0.8333, 0.2414], ["H", 0.0, 0.3333, 0.2414], ["O", 0.8687, 0.6642, 0.8112], ["Ta", 0.3132, 0.8154, 0.6834], ["Ta", 0.5221, 0.1852, 0.9419], ["O", 0.9332, 0.3039, 0.8864], ["Sr", 0.568, 0.9197, 0.6289], ["Sr", 0.0696, 0.7514, 0.8481], ["O", 0.6674, 0.8482, 0.966], ["Sr", 0.5067, 0.5548, 0.6836], ["O", 0.1941, 0.8399, 0.9662], ["O", 0.5891, 0.1115, 0.8058], ["O", 0.3603, 0.0104, 0.9245], ["Sr", 0.063, 0.1635, 0.6306], ["O", 0.1118, 0.3499, 0.7522], ["O", 0.8191, 0.1483, 0.9657], ["O", 0.1196, 0.289, 0.8496], ["O", 0.8184, 0.154, 0.5958], ["O", 0.2162, 0.7051, 0.9134], ["O", 0.0623, 0.6712, 0.7625], ["O", 0.6692, 0.8264, 0.595], ["O", 0.6826, 0.3407, 0.5957], ["Ta", 0.0548, 0.1542, 0.7492], ["O", 0.1847, 0.3397, 0.9654], ["O", 0.5392, 0.9844, 0.7422], ["Ta", 0.7705, 0.3476, 0.8891], ["O", 0.0801, 0.9278, 0.8785], ["O", 0.2251, 0.0658, 0.6427], ["O", 0.3508, 0.6963, 0.5969], ["Ta", 0.3313, 0.8233, 0.9408], ["O", 0.1878, 0.1839, 0.9162], ["Sr", 0.7178, 0.8234, 0.7915], ["O", 0.6702, 0.6487, 0.6434], ["O", 0.3368, 0.6879, 0.9665], ["Sr", 0.7608, 0.203, 0.7601], ["O", 0.7507, 0.4228, 0.772], ["O", 0.6517, 0.3178, 0.968], ["O", 0.9744, 0.4727, 0.597], ["O", 0.6572, 0.1957, 0.6415], ["O", 0.2939, 0.9597, 0.7013], ["Sr", 0.2635, 0.1749, 0.6879], ["Ta", 0.2937, 0.9887, 0.6167], ["Ta", 0.7885, 0.7919, 0.6191], ["O", 0.8454, 0.6879, 0.9649], ["O", 0.0377, 0.123, 0.7113], ["Ta", 0.7014, 0.9956, 0.9397], ["O", 0.4682, 0.7086, 0.7708], ["O", 0.6046, 0.2707, 0.8677], ["O", 0.0074, 0.0162, 0.9667], ["O", 0.3659, 0.931, 0.8541], ["O", 0.5093, 0.0104, 0.9666], ["O", 0.8136, 0.2146, 0.7112], ["Sr", 0.1965, 0.5269, 0.6292], ["O", 0.1552, 0.8417, 0.595], ["O", 0.973, 0.971, 0.5963], ["Ta", 0.3189, 0.3343, 0.9385], ["O", 0.486, 0.3129, 0.9212], ["O", 0.7966, 0.4921, 0.9116], ["Sr", 0.0527, 0.9007, 0.9326], ["O", 0.5473, 0.8287, 0.8307], ["Ta", 0.8761, 0.6223, 0.774], ["Sr", 0.7908, 0.9859, 0.6947], ["O", 0.1628, 0.638, 0.6724], ["Sr", 0.2567, 0.9209, 0.7531], ["Ta", 0.8188, 0.2981, 0.6186], ["Sr", 0.7147, 0.3651, 0.8212], ["Sr", 0.1932, 0.5613, 0.7836], ["O", 0.3, 0.8317, 0.7977], ["Sr", 0.6666, 0.6037, 0.9327], ["O", 0.4848, 0.4796, 0.9663], ["O", 0.8378, 0.6769, 0.5954], ["Sr", 0.0614, 0.3957, 0.6968], ["O", 0.8086, 0.7293, 0.7575], ["O", 0.9619, 0.3797, 0.8135], ["O", 0.5133, 0.8647, 0.9221], ["O", 0.3377, 0.8908, 0.6447], ["O", 0.8757, 0.0505, 0.7672], ["O", 0.5132, 0.8758, 0.6805], ["O", 0.305, 0.7081, 0.7202], ["Ta", 0.4896, 0.7925, 0.7369], ["O", 0.672, 0.173, 0.9203], ["Ta", 0.4564, 0.9326, 0.8209], ["Sr", 0.5989, 0.1789, 0.6908], ["O", 0.0015, 0.5052, 0.9666], ["Sr", 0.336, 0.1124, 0.8807], ["Ta", 0.0362, 0.4035, 0.8488], ["O", 0.3537, 0.1792, 0.9663], ["Sr", 0.9953, 0.0954, 0.8814], ["O", 0.8874, 0.4752, 0.8594], ["O", 0.2525, 0.3857, 0.668], ["O", 0.4709, 0.0087, 0.5955], ["O", 0.1906, 0.1046, 0.7595], ["O", 0.5024, 0.5072, 0.5956], ["O", 0.9536, 0.3268, 0.6455], ["Sr", 0.5252, 0.371, 0.6293], ["O", 0.1903, 0.592, 0.8487], ["O", 0.833, 0.9428, 0.6451], ["O", 0.3395, 0.1641, 0.5951], ["O", 0.1594, 0.3364, 0.5961], ["Sr", 0.4016, 0.7304, 0.8774], ["O", 0.3523, 0.489, 0.9171], ["Sr", 0.0839, 0.4472, 0.9301], ["O", 0.619, 0.7598, 0.7176], ["O", 0.5122, 0.3394, 0.682], ["O", 0.811, 0.9626, 0.9159]]}, "structure_after_r2scan": {"lattice_angstrom": [[9.228, 5.328, 0.0], [-9.228, 5.328, 0.0], [0.0, 0.0, 48.767]], "sites_fractional": [["Si", 0.9975, 0.4975, 0.5624], ["Si", 0.1617, 0.8296, 0.5605], ["Si", 0.9963, 0.9941, 0.5627], ["Si", 0.1663, 0.3345, 0.563], ["Si", 0.3359, 0.6705, 0.5638], ["Si", 0.3335, 0.1668, 0.5617], ["Si", 0.4958, 0.4994, 0.5636], ["Si", 0.6641, 0.8298, 0.5608], ["Si", 0.4953, 0.0009, 0.5617], ["Si", 0.6692, 0.3357, 0.5618], ["Si", 0.8326, 0.6655, 0.5614], ["Si", 0.8313, 0.1635, 0.5608], ["C", 0.1649, 0.6643, 0.5499], ["C", 0.3294, 0.998, 0.5486], ["C", 0.1645, 0.1645, 0.5503], ["C", 0.3317, 0.5014, 0.5496], ["C", 0.501, 0.8363, 0.5494], ["C", 0.5003, 0.3331, 0.5498], ["C", 0.6651, 0.6648, 0.5491], ["C", 0.832, 0.9979, 0.5493], ["C", 0.665, 0.1659, 0.5494], ["C", 0.8339, 0.5008, 0.5489], ["C", 0.9979, 0.8315, 0.5485], ["C", 0.9975, 0.3313, 0.5493], ["Si", 0.1661, 0.6655, 0.5107], ["Si", 0.3326, 0.9997, 0.5101], ["Si", 0.1662, 0.1662, 0.5109], ["Si", 0.333, 0.5004, 0.511], ["Si", 0.5002, 0.8337, 0.5105], ["Si", 0.5, 0.3335, 0.5108], ["Si", 0.6659, 0.6659, 0.5104], ["Si", 0.8333, 0.9997, 0.5103], ["Si", 0.6662, 0.1664, 0.5103], ["Si", 0.8335, 0.5003, 0.5103], ["Si", 0.9996, 0.8331, 0.5101], ["Si", 0.9998, 0.3333, 0.5105], ["C", 0.1667, 0.5, 0.4975], ["C", 0.3333, 0.8333, 0.4975], ["C", 0.1667, 1.0, 0.4975], ["C", 0.3333, 0.3333, 0.4975], ["C", 0.5, 0.6667, 0.4975], ["C", 0.5, 0.1667, 0.4975], ["C", 0.6667, 0.5, 0.4975], ["C", 0.8333, 0.8333, 0.4975], ["C", 0.6667, 1.0, 0.4975], ["C", 0.8333, 0.3333, 0.4975], ["C", 0.0, 0.6667, 0.4975], ["C", 0.0, 0.1667, 0.4975], ["Si", 0.1667, 0.5, 0.4587], ["Si", 0.3333, 0.8333, 0.4587], ["Si", 0.1667, 1.0, 0.4587], ["Si", 0.3333, 0.3333, 0.4587], ["Si", 0.5, 0.6667, 0.4587], ["Si", 0.5, 0.1667, 0.4587], ["Si", 0.6667, 0.5, 0.4587], ["Si", 0.8333, 0.8333, 0.4587], ["Si", 0.6667, 1.0, 0.4587], ["Si", 0.8333, 0.3333, 0.4587], ["Si", 0.0, 0.6667, 0.4587], ["Si", 0.0, 0.1667, 0.4587], ["C", 0.1667, 0.6667, 0.4458], ["C", 0.3333, 0.0, 0.4458], ["C", 0.1667, 0.1667, 0.4458], ["C", 0.3333, 0.5, 0.4458], ["C", 0.5, 0.8333, 0.4458], ["C", 0.5, 0.3333, 0.4458], ["C", 0.6667, 0.6667, 0.4458], ["C", 0.8333, 0.0, 0.4458], ["C", 0.6667, 0.1667, 0.4458], ["C", 0.8333, 0.5, 0.4458], ["C", 0.0, 0.8333, 0.4458], ["C", 0.0, 0.3333, 0.4458], ["Si", 0.1667, 0.6667, 0.407], ["Si", 0.3333, 0.0, 0.407], ["Si", 0.1667, 0.1667, 0.407], ["Si", 0.3333, 0.5, 0.407], ["Si", 0.5, 0.8333, 0.407], ["Si", 0.5, 0.3333, 0.407], ["Si", 0.6667, 0.6667, 0.407], ["Si", 0.8333, 0.0, 0.407], ["Si", 0.6667, 0.1667, 0.407], ["Si", 0.8333, 0.5, 0.407], ["Si", 0.0, 0.8333, 0.407], ["Si", 0.0, 0.3333, 0.407], ["C", 1.0, 0.5, 0.3943], ["C", 0.1667, 0.8333, 0.3943], ["C", 0.0, 0.0, 0.3943], ["C", 0.1667, 0.3333, 0.3943], ["C", 0.3333, 0.6667, 0.3943], ["C", 0.3333, 0.1667, 0.3943], ["C", 0.5, 0.5, 0.3943], ["C", 0.6667, 0.8333, 0.3943], ["C", 0.5, 1.0, 0.3943], ["C", 0.6667, 0.3333, 0.3943], ["C", 0.8333, 0.6667, 0.3943], ["C", 0.8333, 0.1667, 0.3943], ["Si", 1.0, 0.5, 0.3554], ["Si", 0.1667, 0.8333, 0.3554], ["Si", 0.0, 0.0, 0.3554], ["Si", 0.1667, 0.3333, 0.3554], ["Si", 0.3333, 0.6667, 0.3554], ["Si", 0.3333, 0.1667, 0.3554], ["Si", 0.5, 0.5, 0.3554], ["Si", 0.6667, 0.8333, 0.3554], ["Si", 0.5, 1.0, 0.3554], ["Si", 0.6667, 0.3333, 0.3554], ["Si", 0.8333, 0.6667, 0.3554], ["Si", 0.8333, 0.1667, 0.3554], ["C", 0.1667, 0.6667, 0.3425], ["C", 0.3333, 0.0, 0.3425], ["C", 0.1667, 0.1667, 0.3425], ["C", 0.3333, 0.5, 0.3425], ["C", 0.5, 0.8333, 0.3425], ["C", 0.5, 0.3333, 0.3425], ["C", 0.6667, 0.6667, 0.3425], ["C", 0.8333, 0.0, 0.3425], ["C", 0.6667, 0.1667, 0.3425], ["C", 0.8333, 0.5, 0.3425], ["C", 0.0, 0.8333, 0.3425], ["C", 0.0, 0.3333, 0.3425], ["H", 0.1667, 0.6667, 0.3205], ["H", 0.3333, 0.0, 0.3205], ["H", 0.1667, 0.1667, 0.3205], ["H", 0.3333, 0.5, 0.3205], ["H", 0.5, 0.8333, 0.3205], ["H", 0.5, 0.3333, 0.3205], ["H", 0.6667, 0.6667, 0.3205], ["H", 0.8333, 0.0, 0.3205], ["H", 0.6667, 0.1667, 0.3205], ["H", 0.8333, 0.5, 0.3205], ["H", 0.0, 0.8333, 0.3205], ["H", 0.0, 0.3333, 0.3205], ["Si", 0.9994, 0.5009, 0.999], ["Si", 0.1689, 0.8323, 0.0004], ["Si", 0.0018, 0.0025, 0.9991], ["Si", 0.1676, 0.3328, 0.9995], ["Si", 0.3327, 0.6676, 0.0007], ["Si", 0.3351, 0.1677, 0.0007], ["Si", 0.4975, 0.4967, 0.9993], ["Si", 0.6679, 0.8341, 0.0005], ["Si", 0.5024, 0.0014, 0.0016], ["Si", 0.6679, 0.3347, 0.0013], ["Si", 0.8386, 0.6714, 0.9981], ["Si", 0.8331, 0.164, 0.9994], ["C", 0.1668, 0.6662, 0.0133], ["C", 0.3351, 0.0008, 0.0129], ["C", 0.1695, 0.1687, 0.0127], ["C", 0.3333, 0.5007, 0.0122], ["C", 0.5009, 0.8339, 0.013], ["C", 0.5008, 0.3337, 0.0134], ["C", 0.6664, 0.6656, 0.0114], ["C", 0.8336, 0.9996, 0.013], ["C", 0.669, 0.1676, 0.013], ["C", 0.8336, 0.502, 0.0124], ["C", 0.0036, 0.8355, 0.0123], ["C", 0.0001, 0.3318, 0.0116], ["Si", 0.1662, 0.6663, 0.0516], ["Si", 0.3333, 0.0001, 0.0518], ["Si", 0.1671, 0.167, 0.0514], ["Si", 0.3331, 0.4999, 0.0514], ["Si", 0.5001, 0.8334, 0.0518], ["Si", 0.5, 0.3337, 0.0518], ["Si", 0.6667, 0.6662, 0.0509], ["Si", 0.8335, 1.0, 0.0515], ["Si", 0.6674, 0.1668, 0.0518], ["Si", 0.8334, 0.5008, 0.0512], ["Si", 0.0005, 0.8334, 0.0511], ["Si", 0.9999, 0.3326, 0.051], ["C", 0.1667, 0.5, 0.0644], ["C", 0.3333, 0.8333, 0.0644], ["C", 0.1667, 1.0, 0.0644], ["C", 0.3333, 0.3333, 0.0644], ["C", 0.5, 0.6667, 0.0644], ["C", 0.5, 0.1667, 0.0644], ["C", 0.6667, 0.5, 0.0644], ["C", 0.8333, 0.8333, 0.0644], ["C", 0.6667, 1.0, 0.0644], ["C", 0.8333, 0.3333, 0.0644], ["C", 0.0, 0.6667, 0.0644], ["C", 0.0, 0.1667, 0.0644], ["Si", 0.1667, 0.5, 0.1033], ["Si", 0.3333, 0.8333, 0.1033], ["Si", 0.1667, 1.0, 0.1033], ["Si", 0.3333, 0.3333, 0.1033], ["Si", 0.5, 0.6667, 0.1033], ["Si", 0.5, 0.1667, 0.1033], ["Si", 0.6667, 0.5, 0.1033], ["Si", 0.8333, 0.8333, 0.1033], ["Si", 0.6667, 1.0, 0.1033], ["Si", 0.8333, 0.3333, 0.1033], ["Si", 0.0, 0.6667, 0.1033], ["Si", 0.0, 0.1667, 0.1033], ["C", 0.1667, 0.6667, 0.1162], ["C", 0.3333, 0.0, 0.1162], ["C", 0.1667, 0.1667, 0.1162], ["C", 0.3333, 0.5, 0.1162], ["C", 0.5, 0.8333, 0.1162], ["C", 0.5, 0.3333, 0.1162], ["C", 0.6667, 0.6667, 0.1162], ["C", 0.8333, 0.0, 0.1162], ["C", 0.6667, 0.1667, 0.1162], ["C", 0.8333, 0.5, 0.1162], ["C", 0.0, 0.8333, 0.1162], ["C", 0.0, 0.3333, 0.1162], ["Si", 0.1667, 0.6667, 0.1549], ["Si", 0.3333, 0.0, 0.1549], ["Si", 0.1667, 0.1667, 0.1549], ["Si", 0.3333, 0.5, 0.1549], ["Si", 0.5, 0.8333, 0.1549], ["Si", 0.5, 0.3333, 0.1549], ["Si", 0.6667, 0.6667, 0.1549], ["Si", 0.8333, 0.0, 0.1549], ["Si", 0.6667, 0.1667, 0.1549], ["Si", 0.8333, 0.5, 0.1549], ["Si", 0.0, 0.8333, 0.1549], ["Si", 0.0, 0.3333, 0.1549], ["C", 1.0, 0.5, 0.1677], ["C", 0.1667, 0.8333, 0.1677], ["C", 0.0, 0.0, 0.1677], ["C", 0.1667, 0.3333, 0.1677], ["C", 0.3333, 0.6667, 0.1677], ["C", 0.3333, 0.1667, 0.1677], ["C", 0.5, 0.5, 0.1677], ["C", 0.6667, 0.8333, 0.1677], ["C", 0.5, 1.0, 0.1677], ["C", 0.6667, 0.3333, 0.1677], ["C", 0.8333, 0.6667, 0.1677], ["C", 0.8333, 0.1667, 0.1677], ["Si", 1.0, 0.5, 0.2065], ["Si", 0.1667, 0.8333, 0.2065], ["Si", 0.0, 0.0, 0.2065], ["Si", 0.1667, 0.3333, 0.2065], ["Si", 0.3333, 0.6667, 0.2065], ["Si", 0.3333, 0.1667, 0.2065], ["Si", 0.5, 0.5, 0.2065], ["Si", 0.6667, 0.8333, 0.2065], ["Si", 0.5, 1.0, 0.2065], ["Si", 0.6667, 0.3333, 0.2065], ["Si", 0.8333, 0.6667, 0.2065], ["Si", 0.8333, 0.1667, 0.2065], ["C", 0.1667, 0.6667, 0.2195], ["C", 0.3333, 0.0, 0.2195], ["C", 0.1667, 0.1667, 0.2195], ["C", 0.3333, 0.5, 0.2195], ["C", 0.5, 0.8333, 0.2195], ["C", 0.5, 0.3333, 0.2195], ["C", 0.6667, 0.6667, 0.2195], ["C", 0.8333, 0.0, 0.2195], ["C", 0.6667, 0.1667, 0.2195], ["C", 0.8333, 0.5, 0.2195], ["C", 0.0, 0.8333, 0.2195], ["C", 0.0, 0.3333, 0.2195], ["H", 0.1667, 0.6667, 0.2414], ["H", 0.3333, 0.0, 0.2414], ["H", 0.1667, 0.1667, 0.2414], ["H", 0.3333, 0.5, 0.2414], ["H", 0.5, 0.8333, 0.2414], ["H", 0.5, 0.3333, 0.2414], ["H", 0.6667, 0.6667, 0.2414], ["H", 0.8333, 0.0, 0.2414], ["H", 0.6667, 0.1667, 0.2414], ["H", 0.8333, 0.5, 0.2414], ["H", 0.0, 0.8333, 0.2414], ["H", 0.0, 0.3333, 0.2414], ["O", 0.8714, 0.6489, 0.812], ["Ta", 0.347, 0.824, 0.684], ["Ta", 0.5123, 0.1759, 0.9427], ["O", 0.9188, 0.2753, 0.8845], ["Sr", 0.5972, 0.9471, 0.6296], ["Sr", 0.0609, 0.7227, 0.8522], ["O", 0.6639, 0.8445, 0.9664], ["Sr", 0.5185, 0.5463, 0.683], ["O", 0.1907, 0.8352, 0.9664], ["O", 0.6038, 0.0965, 0.8105], ["O", 0.353, 0.0006, 0.9247], ["Sr", 0.0768, 0.1615, 0.6303], ["O", 0.1375, 0.3393, 0.7542], ["O", 0.8156, 0.1462, 0.9652], ["O", 0.0948, 0.2515, 0.8461], ["O", 0.8231, 0.1572, 0.596], ["O", 0.2088, 0.6915, 0.9137], ["O", 0.0765, 0.6537, 0.765], ["O", 0.6702, 0.8257, 0.5957], ["O", 0.6914, 0.3406, 0.5954], ["Ta", 0.0833, 0.1439, 0.7515], ["O", 0.1805, 0.3355, 0.965], ["O", 0.5941, 0.9732, 0.7478], ["Ta", 0.7604, 0.3225, 0.8883], ["O", 0.0735, 0.9085, 0.8794], ["O", 0.2195, 0.0448, 0.643], ["O", 0.3491, 0.6966, 0.5961], ["Ta", 0.3241, 0.8128, 0.941], ["O", 0.185, 0.1755, 0.9162], ["Sr", 0.7421, 0.8108, 0.7941], ["O", 0.6795, 0.6494, 0.6431], ["O", 0.3345, 0.6826, 0.9667], ["Sr", 0.8034, 0.2057, 0.7625], ["O", 0.7562, 0.4102, 0.7714], ["O", 0.6489, 0.3159, 0.9673], ["O", 0.9845, 0.4807, 0.5965], ["O", 0.6778, 0.2123, 0.6418], ["O", 0.3178, 0.9603, 0.7028], ["Sr", 0.2789, 0.1632, 0.6874], ["Ta", 0.298, 0.9799, 0.6165], ["Ta", 0.7955, 0.7952, 0.6187], ["O", 0.8474, 0.6861, 0.9651], ["O", 0.0595, 0.109, 0.7137], ["Ta", 0.6949, 0.9885, 0.9402], ["O", 0.4932, 0.6787, 0.7723], ["O", 0.5939, 0.2568, 0.8673], ["O", 0.0046, 0.0155, 0.9668], ["O", 0.359, 0.902, 0.854], ["O", 0.505, 0.0052, 0.9666], ["O", 0.842, 0.2155, 0.7125], ["Sr", 0.2221, 0.5247, 0.6288], ["O", 0.1568, 0.8354, 0.5952], ["O", 0.9734, 0.9683, 0.5961], ["Ta", 0.3137, 0.3299, 0.9381], ["O", 0.4821, 0.3063, 0.9211], ["O", 0.8062, 0.4762, 0.91], ["Sr", 0.0487, 0.8951, 0.9341], ["O", 0.561, 0.8107, 0.8337], ["Ta", 0.8891, 0.6073, 0.775], ["Sr", 0.8093, 0.9796, 0.6968], ["O", 0.2126, 0.636, 0.6743], ["Sr", 0.2713, 0.9021, 0.7534], ["Ta", 0.8383, 0.3103, 0.618], ["Sr", 0.702, 0.3496, 0.8204], ["Sr", 0.215, 0.5487, 0.7856], ["O", 0.3349, 0.8175, 0.7957], ["Sr", 0.6727, 0.5752, 0.9334], ["O", 0.4802, 0.4747, 0.9657], ["O", 0.8376, 0.6742, 0.5953], ["Sr", 0.0838, 0.3867, 0.6962], ["O", 0.8339, 0.7228, 0.758], ["O", 0.9591, 0.3651, 0.8107], ["O", 0.5064, 0.8565, 0.9224], ["O", 0.3562, 0.895, 0.6457], ["O", 0.9066, 0.0402, 0.7699], ["O", 0.5477, 0.899, 0.681], ["O", 0.3377, 0.7275, 0.7234], ["Ta", 0.5168, 0.7798, 0.7402], ["O", 0.663, 0.1627, 0.92], ["Ta", 0.4699, 0.9132, 0.823], ["Sr", 0.6318, 0.1916, 0.6912], ["O", 0.9997, 0.5049, 0.9666], ["Sr", 0.3301, 0.0895, 0.8804], ["Ta", 0.0231, 0.3761, 0.8467], ["O", 0.3495, 0.1734, 0.9662], ["Sr", 0.9889, 0.0763, 0.8816], ["O", 0.8773, 0.4471, 0.8573], ["O", 0.264, 0.3676, 0.6667], ["O", 0.4769, 0.0091, 0.5956], ["O", 0.2197, 0.0957, 0.7618], ["O", 0.4946, 0.4994, 0.5961], ["O", 0.9719, 0.3341, 0.645], ["Sr", 0.5365, 0.3694, 0.6285], ["O", 0.1852, 0.5602, 0.8487], ["O", 0.842, 0.9454, 0.6453], ["O", 0.3372, 0.1563, 0.596], ["O", 0.1587, 0.333, 0.5958], ["Sr", 0.3933, 0.6971, 0.8802], ["O", 0.3407, 0.479, 0.9154], ["Sr", 0.0632, 0.43, 0.9304], ["O", 0.632, 0.7453, 0.7169], ["O", 0.5274, 0.3345, 0.6813], ["O", 0.8046, 0.9579, 0.9161]]}, "definitions": "The barrier for holes is the channel's valence edge less the insulator's, and that for electrons is the insulator's conduction edge less the channel's. By our own rule, the glass's valence edge passes over one filled level for every 20 anions, which in oxides usually puts it 0.2 to 0.7 eV under the highest, and with nitrogen can put it further. Its conduction edge passes over up to as many empty levels that are spread over fewer than ten atoms.", "run_times": ["r²SCAN and HSE06 on the channel's crystal (8 atoms): 8 s on 16 vCPUs (Intel Xeon).", "melt, quench and vibrations of the glass with PET-MAD, 6 runs (104 atoms): 2,223 to 2,954 s each on 4 vCPUs (AMD EPYC).", "r²SCAN relaxation of the glass in the DFT code, 6 runs (104 atoms): 167 to 684 s each on 16 vCPUs (AMD EPYC).", "levels of the glass in the DFT code, once with HSE06 and twice with dielectric-dependent PBE0, 6 runs (104 atoms): 292 to 450 s each on 16 vCPUs (AMD EPYC).", "melt and quench of the insulator on the channel with PET-MAD, 10 runs (271 atoms): 1,277 to 4,691 s each on 16 vCPUs (AMD EPYC).", "r²SCAN relaxation of the stack in the DFT code, 10 runs (367 atoms): 240 to 507 s each on 16 vCPUs (AMD EPYC)."]}